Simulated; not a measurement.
{"series": "Loss of acac from M(acac)3 as a radical, in the gas", "what_changes": "the central atom, M", "about": "These values are gathered from the members' own records, and the series may have further members that aren't given here. A pair of members is compared in the methods that have both. The methods disagree on it if two put it in opposite orders, each by more than any stated margin, and it's otherwise too close to tell if one is within that margin. Signs are counted likewise. A percentage is null where the mean size is within the margin. Agreement between methods doesn't show that they're right.", "quantities": [{"quantity": "the reaction's enthalpy at 298 K, in kJ/mol", "methods_and_checks": [{"for": ["Sc(acac)3", "Y(acac)3", "La(acac)3", "Cr(acac)3", "Mo(acac)3", "Fe(acac)3", "Ru(acac)3", "Co(acac)3", "Rh(acac)3", "Ir(acac)3"], "about": "Single points, in Gaussian bases, on PBE0-D3(BJ) structures, with shared vibrational and spin–orbit terms. CCSD(T) is in a triple-zeta basis, with MP2's correction to quadruple zeta. A member may never have been made. The check that follows covers only the members that are marked as within it. On 30 measured transition metals' bond enthalpies (nearly all to F, Cl or methyl, and none of them to Zr or Hf), ωB97M-V is off by a mean of 18 kJ/mol (4.8%), and passes the marks that were set beforehand."}, {"for": ["Al(acac)3", "Ga(acac)3", "In(acac)3"], "about": "Single points, in Gaussian bases, on PBE0-D3(BJ) structures, with shared vibrational and spin–orbit terms. CCSD(T) is in a triple-zeta basis, with MP2's correction to quadruple zeta. A member may never have been made. The check that follows covers only the members that are marked as within it. On 36 measured main-group bond enthalpies (nearly all to H, halogens or alkyls, and none of them to Ga or In), ωB97M-V is off by a mean of 10 kJ/mol (3.1%), and passes the marks that were set beforehand."}], "members": [{"member": "Sc(acac)3", "note": "Without the double hybrid the functionals' values of the reaction energy still span 70 kJ/mol, and no CCSD(T) decides between them.", "ωB97M-V": 492.8, "PBE0-D3(BJ)": 434.7, "r²SCAN-D4": 422.4, "ωB97M(2)": 496.1}, {"member": "Y(acac)3", "note": "Without the double hybrid the functionals' values of the reaction energy still span 78 kJ/mol, and no CCSD(T) decides between them.", "ωB97M-V": 543.5, "PBE0-D3(BJ)": 478.4, "r²SCAN-D4": 465.2, "ωB97M(2)": 538.5}, {"member": "La(acac)3", "ωB97M-V": 499.3, "PBE0-D3(BJ)": 466.5, "r²SCAN-D4": 455.1, "ωB97M(2)": 505.8}, {"member": "Cr(acac)3", "ωB97M-V": 315.0, "PBE0-D3(BJ)": 307.4, "r²SCAN-D4": 347.5, "ωB97M(2)": 333.1}, {"member": "Mo(acac)3", "ωB97M-V": 398.3, "PBE0-D3(BJ)": 383.9, "r²SCAN-D4": 404.0, "ωB97M(2)": 407.4}, {"member": "Fe(acac)3", "note": "The methods disagree on the spin of Fe(acac)3: the doublet is lower in ωB97M(2). Every value is for the sextet. ", "ωB97M-V": 201.7, "PBE0-D3(BJ)": 200.1, "r²SCAN-D4": 233.1, "ωB97M(2)": 206.5}, {"member": "Ru(acac)3", "ωB97M-V": 312.2, "PBE0-D3(BJ)": 303.6, "r²SCAN-D4": 325.0, "ωB97M(2)": 340.5}, {"member": "Co(acac)3", "note": "Without the double hybrid the functionals' values of the reaction energy still span 95 kJ/mol, and no CCSD(T) decides between them.", "ωB97M-V": 177.7, "PBE0-D3(BJ)": 153.3, "r²SCAN-D4": 248.6, "ωB97M(2)": 255.8}, {"member": "Rh(acac)3", "ωB97M-V": 276.9, "PBE0-D3(BJ)": 276.4, "r²SCAN-D4": 308.8, "ωB97M(2)": 309.0}, {"member": "Ir(acac)3", "ωB97M-V": 311.5, "PBE0-D3(BJ)": 304.3, "r²SCAN-D4": 313.8, "ωB97M(2)": 330.1}, {"member": "Al(acac)3", "note": "The DFT code warned of Al(acac)2 in ωB97M-V (changed spin), so that method's value is less sure. The DFT code warned of Al(acac)2 in ωB97M(2) (changed spin), so that method's value is less sure. The DFT code warned of Al(acac)2 in r²SCAN-D4 (changed spin), so that method's value is less sure.", "ωB97M-V": 467.6, "PBE0-D3(BJ)": 406.0, "r²SCAN-D4": 396.7, "ωB97M(2)": 466.7}, {"member": "Ga(acac)3", "note": "The DFT code warned of Ga(acac)2 in ωB97M-V (changed spin), so that method's value is less sure. The DFT code warned of Ga(acac)2 in ωB97M(2) (changed spin), so that method's value is less sure. The DFT code warned of Ga(acac)2 in r²SCAN-D4 (changed spin), so that method's value is less sure.", "ωB97M-V": 431.5, "PBE0-D3(BJ)": 376.7, "r²SCAN-D4": 370.9, "ωB97M(2)": 434.8}, {"member": "In(acac)3", "ωB97M-V": 373.8, "PBE0-D3(BJ)": 357.3, "r²SCAN-D4": 362.2, "ωB97M(2)": 378.1}], "agreement": {"margin": 4.0, "all methods": {"on_each_member's_sign": {"agree": 13, "disagree": 0}, "on_each_pair's_order": {"agree": 72, "disagree": 4, "too_close_to_tell": 2}}, "PBE0-D3(BJ) against ωB97M-V": {"on_each_member's_sign": {"agree": 13, "disagree": 0}, "on_each_pair's_order": {"agree": 74, "disagree": 1, "too_close_to_tell": 3}, "mean_difference": -27.2, "mean_absolute_difference_as_percent_of_the_mean_size": 7.4, "mean_absolute_difference_in_changes_between_members_as_percent_of_their_mean_size": 20.4}, "r²SCAN-D4 against ωB97M-V": {"on_each_member's_sign": {"agree": 13, "disagree": 0}, "on_each_pair's_order": {"agree": 72, "disagree": 3, "too_close_to_tell": 3}, "mean_difference": -11.4, "mean_absolute_difference_as_percent_of_the_mean_size": 10.9, "mean_absolute_difference_in_changes_between_members_as_percent_of_their_mean_size": 41.8}, "ωB97M(2) against ωB97M-V": {"on_each_member's_sign": {"agree": 13, "disagree": 0}, "on_each_pair's_order": {"agree": 74, "disagree": 1, "too_close_to_tell": 3}, "mean_difference": 15.4, "mean_absolute_difference_as_percent_of_the_mean_size": 4.4, "mean_absolute_difference_in_changes_between_members_as_percent_of_their_mean_size": 15.8}}}]}